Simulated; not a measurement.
{"material": "amorphous Dy₀.₈Be₀.₂O₁.₄ on 4H-SiC", "family": "amorphous insulators on GaN and silicon carbide", "design": {"channel": "4H-SiC", "host": "Dy", "guest": "Be", "share": 0.2, "nitrogen": 0}, "what": "one cell of amorphous Dy₀.₈Be₀.₂O₁.₄", "formula": "Be9Dy36O63", "method": "Quenched from the melt with the learned potential PET-MAD, which also gave the vibrations, and relaxed with its cell in r²SCAN (our DFT code). The gap with vibrations is from one snapshot, so its difference from the gap at rest is noisy. A gap is at Γ. It passes over one filled level for every 20 anions, and up to as many empty ones that are spread over fewer than ten atoms. The optical permittivity is from r²SCAN in VASP.", "check_against_measurements": {"summary": "Barriers for holes were compared with 18 photoemission values from three groups, mostly of simple oxides on GaN. A change of insulator within one group's values was 0.63 eV off, against 1.03 eV for predicting no change, but among the metal oxides alone it was hardly better than predicting no change. Barriers for electrons failed the same check (1.6 eV off, no better than no change), and oxynitrides, the interface's own dipole and the other properties are unchecked.", "properties": {"barrier for holes": {"bar": "missed, with an error in a change of 0.63 eV, where 0.5 was allowed and predicting no change gives 1.03", "least_change_taken_as_resolved": "0.65 eV"}}, "failed": {"barrier for electrons": "an error in a change of 1.63 eV, against a bar of 0.50 and 1.60 for predicting no change"}}, "known_limit": "Against 12 measured cases on GaN and SiC, ten of this method's conduction edges were within about 0.8 eV, as often high as low. MgO's was about 3 eV too low, and that of an oxide of Al and Ti 1.5 eV too high. So a change in the barrier for electrons between insulators was no better than predicting none. Where our DFT code holds a lanthanide's 4f shell in the core, it uses pslibrary's PAW files with an added f projector. That projector was set by agreement with VASP, so a repeat in VASP isn't wholly independent.", "caveats": ["The learned potential treated Dy as Y. DFT has Dy with its 4f shell in the core, so the edges leave out any 4f levels.", "By our own rule, a cell is partly crystallised if its cations' strongest Bragg peak is over half a perfect crystal's. Glassy ones have 0.15 to 0.4 of it, and some lie between.", "The hybrid's gaps of these glasses can miss those of real films by about 2 eV either way. Silica's is 9.9 eV against a measured 8.9 (Afanas'ev and Stesmans, 2000), and MgO's barriers on GaN are 2.3 eV for holes and 0.1 for electrons, against a measured 1.2 and 2.8 (Supardan and colleagues, 2019)."], "quench_ps": 13.8, "partly_crystallised": false, "density_g_cm3": 7.764, "optical_permittivity_zz": 3.723, "gap_ev": {"r2scan": 4.059, "hse06": 5.068, "dielectric_dependent_pbe0": 5.972, "dielectric_dependent_pbe0_with_vibrations": 5.674}, "cations": {"Be": {"anions_around": 3.556, "median_bond_angstrom": 1.607}, "Dy": {"anions_around": 6.361, "median_bond_angstrom": 2.299}}, "largest_force_left_ev_angstrom": 0.036, "structure_from_learned_potential": {"lattice_angstrom": [[11.448, 0.0, 0.0], [0.0, 11.448, 0.0], [0.0, 0.0, 11.448]], "sites_fractional": [["Dy", 0.8438, 0.6818, 0.6868], ["O", 0.7722, 0.1322, 0.8739], ["O", 0.908, 0.2511, 0.5413], ["Dy", 0.0126, 0.5287, 0.4877], ["Dy", 0.8643, 0.304, 0.3677], ["Dy", 0.0201, 0.8985, 0.8382], ["O", 0.7744, 0.5134, 0.7893], ["Dy", 0.16, 0.6557, 0.9167], ["Dy", 0.3701, 0.4942, 0.1684], ["O", 0.6608, 0.2211, 0.6562], ["Be", 0.6636, 0.4825, 0.4284], ["O", 0.1625, 0.6529, 0.5329], ["Dy", 0.5878, 0.1773, 0.8406], ["Dy", 0.6311, 0.3, 0.1883], ["Dy", 0.7891, 0.0403, 0.3264], ["Dy", 0.5454, 0.2157, 0.4924], ["Dy", 0.0964, 0.7833, 0.4086], ["Dy", 0.2695, 0.8376, 0.6699], ["Dy", 0.615, 0.832, 0.828], ["O", 0.8283, 0.9905, 0.5022], ["O", 0.4532, 0.3181, 0.2608], ["O", 0.0975, 0.8642, 0.219], ["O", 0.1958, 0.982, 0.7837], ["Dy", 0.6005, 0.5432, 0.8394], ["O", 0.135, 0.9235, 0.5237], ["O", 0.2901, 0.8178, 0.3646], ["Be", 0.4561, 0.9907, 0.7252], ["O", 0.976, 0.0237, 0.9899], ["O", 0.2111, 0.3733, 0.189], ["O", 0.5421, 0.4537, 0.0743], ["O", 0.3672, 0.3115, 0.4742], ["O", 0.4034, 0.9404, 0.1179], ["O", 0.5281, 0.2208, 0.0379], ["O", 0.1829, 0.1564, 0.5266], ["Dy", 0.3196, 0.9782, 0.936], ["O", 0.5607, 0.8544, 0.3408], ["O", 0.1517, 0.4117, 0.5462], ["O", 0.5638, 0.4021, 0.466], ["O", 0.5946, 0.9969, 0.7259], ["Dy", 0.2913, 0.0087, 0.4348], ["O", 0.2295, 0.5777, 0.7411], ["Dy", 0.7903, 0.662, 0.3726], ["O", 0.0246, 0.4013, 0.3387], ["Dy", 0.9378, 0.7667, 0.1333], ["Dy", 0.0614, 0.5037, 0.1802], ["Dy", 0.1223, 0.408, 0.7423], ["O", 0.71, 0.476, 0.289], ["Dy", 0.1947, 0.2924, 0.3853], ["O", 0.2267, 0.1169, 0.2888], ["Be", 0.5652, 0.6559, 0.5847], ["O", 0.907, 0.7134, 0.5117], ["O", 0.2235, 0.8234, 0.9789], ["Be", 0.4423, 0.3917, 0.3851], ["O", 0.9617, 0.0517, 0.7176], ["O", 0.3748, 0.5161, 0.3667], ["Dy", 0.0073, 0.0788, 0.5282], ["O", 0.3515, 0.3801, 0.969], ["O", 0.6332, 0.6749, 0.6987], ["O", 0.901, 0.5679, 0.0918], ["O", 0.6271, 0.6262, 0.4646], ["O", 0.9907, 0.6462, 0.3032], ["O", 0.765, 0.3827, 0.0388], ["Dy", 0.7754, 0.0394, 0.0469], ["O", 0.3227, 0.3543, 0.7223], ["O", 0.4206, 0.8675, 0.7959], ["O", 0.431, 0.667, 0.5783], ["O", 0.4149, 0.1041, 0.8128], ["O", 0.9882, 0.7408, 0.9514], ["Dy", 0.3233, 0.4964, 0.571], ["Dy", 0.3908, 0.1318, 0.1809], ["Dy", 0.2646, 0.1535, 0.7011], ["Dy", 0.9658, 0.1735, 0.8635], ["O", 0.6258, 0.6761, 0.9647], ["O", 0.5247, 0.3653, 0.8469], ["Be", 0.5478, 0.9834, 0.3153], ["Dy", 0.1837, 0.2977, 0.0119], ["O", 0.0007, 0.5593, 0.6845], ["Be", 0.3863, 0.3665, 0.8366], ["O", 0.6413, 0.927, 0.9852], ["Be", 0.8542, 0.2906, 0.0811], ["O", 0.2086, 0.6147, 0.1176], ["O", 0.1045, 0.7606, 0.739], ["O", 0.8052, 0.1997, 0.1654], ["Be", 0.4902, 0.3513, 0.9948], ["Dy", 0.7742, 0.028, 0.678], ["O", 0.8121, 0.8525, 0.7658], ["Dy", 0.7043, 0.5607, 0.1124], ["O", 0.2346, 0.1175, 0.0549], ["O", 0.6924, 0.21, 0.3709], ["Dy", 0.7985, 0.357, 0.6513], ["O", 0.9348, 0.34, 0.7805], ["O", 0.0987, 0.4724, 0.9352], ["O", 0.6291, 0.0213, 0.2105], ["O", 0.3752, 0.002, 0.6089], ["Dy", 0.2759, 0.795, 0.1616], ["O", 0.4446, 0.6862, 0.1872], ["O", 0.98, 0.2942, 0.0367], ["O", 0.1461, 0.2347, 0.8299], ["Dy", 0.5775, 0.833, 0.1401], ["Dy", 0.0619, 0.048, 0.1762], ["Be", 0.1214, 0.6418, 0.6712], ["O", 0.464, 0.0749, 0.3654], ["O", 0.9695, 0.1286, 0.3351], ["O", 0.8081, 0.4737, 0.4903], ["Dy", 0.4481, 0.7043, 0.3838], ["O", 0.747, 0.7299, 0.1985], ["O", 0.8755, 0.9451, 0.1846], ["Dy", 0.9069, 0.466, 0.9256]]}, "structure_after_r2scan": {"lattice_angstrom": [[11.34, 0.299, -0.124], [0.299, 11.467, -0.161], [-0.124, -0.161, 11.425]], "sites_fractional": [["Dy", 0.8025, 0.6448, 0.6735], ["O", 0.7783, 0.1433, 0.846], ["O", 0.8717, 0.2055, 0.5655], ["Dy", 0.9973, 0.5473, 0.4808], ["Dy", 0.8667, 0.3033, 0.4074], ["Dy", 0.9921, 0.8713, 0.8168], ["O", 0.7571, 0.4961, 0.8126], ["Dy", 0.1654, 0.6485, 0.9189], ["Dy", 0.3727, 0.4927, 0.1633], ["O", 0.6337, 0.21, 0.6403], ["Be", 0.6664, 0.518, 0.4578], ["O", 0.1583, 0.6448, 0.5387], ["Dy", 0.5812, 0.1647, 0.8363], ["Dy", 0.6348, 0.2981, 0.1696], ["Dy", 0.7936, 0.0558, 0.2974], ["Dy", 0.5416, 0.2432, 0.4685], ["Dy", 0.1471, 0.7628, 0.3917], ["Dy", 0.2759, 0.8306, 0.666], ["Dy", 0.6213, 0.8307, 0.8334], ["O", 0.8052, 0.9604, 0.463], ["O", 0.4706, 0.3356, 0.2651], ["O", 0.1198, 0.8689, 0.2156], ["O", 0.1886, 0.9868, 0.7751], ["Dy", 0.5881, 0.5427, 0.8829], ["O", 0.1469, 0.9079, 0.5103], ["O", 0.3227, 0.8135, 0.3582], ["Be", 0.4594, 0.9824, 0.7209], ["O", 0.9877, 0.0148, 0.9614], ["O", 0.2167, 0.367, 0.1893], ["O", 0.5484, 0.454, 0.063], ["O", 0.3587, 0.3295, 0.4581], ["O", 0.4068, 0.9418, 0.118], ["O", 0.522, 0.2207, 0.0322], ["O", 0.1748, 0.1469, 0.5204], ["Dy", 0.3118, 0.9705, 0.9261], ["O", 0.5711, 0.8533, 0.3509], ["O", 0.135, 0.4082, 0.542], ["O", 0.5509, 0.4414, 0.4719], ["O", 0.6003, 0.9893, 0.7227], ["Dy", 0.3008, 0.0018, 0.4294], ["O", 0.2244, 0.5588, 0.7428], ["Dy", 0.7496, 0.767, 0.401], ["O", 0.0081, 0.4028, 0.3355], ["Dy", 0.954, 0.769, 0.1447], ["Dy", 0.0655, 0.5042, 0.184], ["Dy", 0.1123, 0.4057, 0.7358], ["O", 0.6866, 0.5637, 0.3292], ["Dy", 0.1829, 0.2887, 0.383], ["O", 0.2321, 0.1143, 0.2848], ["Be", 0.5383, 0.6662, 0.6181], ["O", 0.8832, 0.7023, 0.5179], ["O", 0.2711, 0.7947, 0.9666], ["Be", 0.4347, 0.4166, 0.3801], ["O", 0.9472, 0.0209, 0.6943], ["O", 0.3575, 0.5338, 0.3567], ["Dy", 0.012, 0.0532, 0.5175], ["O", 0.3484, 0.3872, 0.9598], ["O", 0.5919, 0.6595, 0.7402], ["O", 0.9051, 0.5797, 0.095], ["O", 0.6377, 0.6607, 0.5242], ["O", 0.0203, 0.6505, 0.3051], ["O", 0.7834, 0.3922, 0.0879], ["Dy", 0.8015, 0.0352, 0.012], ["O", 0.322, 0.3429, 0.7108], ["O", 0.4271, 0.8667, 0.7892], ["O", 0.4089, 0.6766, 0.5784], ["O", 0.4123, 0.0932, 0.8144], ["O", 0.0055, 0.7511, 0.9641], ["Dy", 0.3105, 0.4982, 0.5701], ["Dy", 0.3963, 0.1255, 0.1778], ["Dy", 0.2694, 0.1488, 0.694], ["Dy", 0.9835, 0.1539, 0.8333], ["O", 0.6337, 0.6921, 0.9933], ["O", 0.5248, 0.3587, 0.8433], ["Be", 0.5532, 0.9842, 0.3288], ["Dy", 0.1853, 0.2963, 0.0062], ["O", 0.9927, 0.5684, 0.688], ["Be", 0.3844, 0.367, 0.8255], ["O", 0.6429, 0.9458, 0.9826], ["Be", 0.8658, 0.2802, 0.0917], ["O", 0.2129, 0.6138, 0.1215], ["O", 0.1241, 0.7555, 0.7468], ["O", 0.8002, 0.1792, 0.1371], ["Be", 0.4872, 0.35, 0.9844], ["Dy", 0.7602, 0.0401, 0.6411], ["O", 0.8055, 0.8191, 0.7618], ["Dy", 0.7155, 0.5816, 0.1462], ["O", 0.2343, 0.1134, 0.0517], ["O", 0.7003, 0.2352, 0.3524], ["Dy", 0.7728, 0.3401, 0.6799], ["O", 0.9345, 0.3349, 0.7806], ["O", 0.0931, 0.468, 0.9419], ["O", 0.6181, 0.026, 0.2204], ["O", 0.3758, 0.9931, 0.6057], ["Dy", 0.2985, 0.788, 0.153], ["O", 0.4652, 0.6792, 0.1856], ["O", 0.984, 0.2764, 0.0307], ["O", 0.1515, 0.2341, 0.8229], ["Dy", 0.5872, 0.8437, 0.1334], ["Dy", 0.0758, 0.0496, 0.1671], ["Be", 0.1171, 0.6376, 0.6763], ["O", 0.467, 0.0819, 0.375], ["O", 0.9721, 0.1365, 0.3392], ["O", 0.7953, 0.4566, 0.5283], ["Dy", 0.4739, 0.6856, 0.3843], ["O", 0.7635, 0.7621, 0.2081], ["O", 0.8956, 0.9574, 0.1672], ["Dy", 0.9035, 0.4512, 0.9407]]}, "run_times": ["r²SCAN and HSE06 on the channel's crystal in our DFT code (8 atoms): 8 s on 16 vCPUs (Intel Xeon).", "melt, quench and vibrations of the glass with PET-MAD, 6 runs (108 atoms): 1,762 to 3,429 s each on 4 vCPUs (AMD EPYC).", "r²SCAN relaxation of the glass in our DFT code, 6 runs (108 atoms): 103 to 550 s each on 16 vCPUs (AMD EPYC, Intel Xeon).", "levels of the glass in our DFT code, once with HSE06 and twice with dielectric-dependent PBE0, 6 runs (108 atoms): 233 to 528 s each on 16 vCPUs (AMD EPYC, Intel Xeon).", "melt and quench of the insulator on the channel with PET-MAD, 10 runs (276 atoms): 1,282 to 4,456 s each on 16 vCPUs (AMD EPYC).", "r²SCAN relaxation of the stack in our DFT code, 10 runs (372 atoms): 182 to 696 s each on 16 vCPUs (AMD EPYC, Intel Xeon)."]}